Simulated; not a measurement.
{"title": "NH₂(g) + H* → NH₃(g), at a surface C atom at a step's edge on H-covered 4H-SiC(0001) with bilayer steps", "sort": "abstraction by a radical", "process": "epitaxy on 4H-SiC from the vapour, or its doping, pretreatment or contamination", "equation": "NH₂(g) + H* → NH₃(g)", "surface": "H-covered 4H-SiC(0001) with bilayer steps: the face that ends in Si, with a strip of the top bilayer, four zigzag chains wide, that runs along ⟨11-20⟩ and repeats every eight. The slab is two atomic layers thinner between the strips. The site is at the edge that ends in atoms with one dangling bond each. At the other edge, a top atom of Si is bonded to the lower terrace, and one of C bears two H. The terraces are far narrower than an off-axis wafer's, and only one of the polytype's two sorts of bilayer is on top. Each dangling bond bears H. The site is a surface C atom at a step's edge. In the equation, * marks a group on the surface.", "molecules": ["the amino radical"], "series": [{"series": "abstraction by a radical, as the face changes (reaction: NH₂(g) + H* → NH₃(g); crystal: 4H-SiC; cover of the other sites: H)", "what_changes": "the face", "here": "(0001) with bilayer steps, at a surface C atom at a step's edge"}, {"series": "abstraction by a radical, as the reaction changes (crystal: 4H-SiC; face: (0001) with bilayer steps; cover of the other sites: H; at a surface C atom at a step's edge)", "what_changes": "the reaction", "here": "NH₂(g) + H* → NH₃(g)"}], "method": {"slab": "The slab has 6 atomic layers, and was built at the bulk's r²SCAN+rVV10 lattice constants. Its lowest two layers are held, as is the underside's ending of H. The top's reconstruction and cover were chosen, and weren't tested against others. For this record DFT relaxed all but the 96 held atoms of the slab's 224 (Si₈₀C₈₀H₆₄), in a periodic cell of 12.30 by 21.30 Å at 90° (2.62 nm²) that is 22.5 Å high.", "dft": "Plane-wave PAW DFT in our DFT code, with a cutoff of 510 eV (around which the plane waves fade out), the single k-point (0.25, 0.25), Gaussian smearing of 0.02 eV and a dipole correction. Each gas is one molecule in a box, at the same cutoff. Structures were converged on r²SCAN+rVV10's own forces, to 0.03 eV/Å unless a doubt says otherwise, by our optimiser, in which a learned potential only chooses the next point. Each energy is then a single point with a search for lower electronic states, magnetic ones included. The values in HSE06-D3(BJ), rev-vdW-DF2, RPBE and ωB97M-V are such single points on r²SCAN+rVV10's structures, and not those methods' own minima or saddles. RPBE has no dispersion term, so can put a state that dispersion binds, as it does a large adsorbed molecule, far too high.", "search": "Paths were searched with the potential PET-MAD (PET-MAD-S 1.6, learned from r²SCAN without spin), with D3(BJ) added. From 1 choice of reacting atoms it relaxed 80 poses with the bonds half made, tried to climb from 11 of them to saddles, and drove the bonds from 10 other starts, and found 9 paths, repeats included. One of the lowest paths was then tried in DFT. Each saddle has a negative curvature in DFT, and was followed down on both sides. A lower path, or another reaction altogether, may exist. Any barrier between the gas and the path's start wasn't searched for in DFT.", "clusters": "A value “on a cluster” is the slab's in ωB97M-V, plus the named method's less ωB97M-V's on CH12NSi3, which is cut from each structure around the reacting atoms, with H on its 7 cut bonds. A gas is its own cluster. Those runs are our DFT code's, all-electron and scalar-relativistic, with the functionals in x2c-TZVPPall with added diffuse functions, and with no counterpoise correction. CCSD(T) is on restricted Hartree–Fock orbitals, with a frozen core and frozen natural orbitals, in x2c-TZVPPall, and MP2 adds the step to x2c-QZVPPall with diffuse functions, without extrapolating. Whatever the cluster leaves out, such as most of a molecule's binding by dispersion, stays the hybrid's. As a test of the cut, the change from r²SCAN+rVV10 to ωB97M-V in the barrier differs by 0.00 eV between cluster and slab, or 1% of that value.", "zero_point_terms": "They are harmonic, from the vibrations of 10 atoms at and around the reacting bonds, with all the others held. Each is for r²SCAN+rVV10's own states, and needn't suit a method whose value is between others.", "warnings": "The optimiser's points go through the program's interface for dynamics, which can warn of a trajectory's energy whenever the search jumps to an unrelated structure. A real change of electronic state at a given structure shows against its single point, and is then listed as a doubt."}, "known_errors": ["This sort of step missed our check against measurements. Against 3 measured activation energies for an H atom to take hydrogen from silicon or diamond, with zero-point terms added and the lowest of our mechanisms for each, r²SCAN+rVV10 was off by 0.15 eV on average (131% of their mean size), and too low in each. Most of that error is diamond's, as silicon has almost no barrier.", "In 94 random steps of this kind, a second search with two to four times the tries found a path more than 0.1 eV lower, or one with no barrier, in 6, where barriers averaged 1.0 eV. Six slower ones hadn't ended, and neither search can find a mechanism that wasn't among its routes.", "On our structures, mostly of non-metals, VASP's single points repeated 133 of r²SCAN+rVV10's barriers to 0.008 eV on average (1% of their mean size), and 159 reaction energies to 0.012 eV (1%). A finer k-mesh moved such values by under 0.01 eV on average (under 1%), and by 0.17 eV at most.", "Energies are electronic ones, extrapolated to no smearing, with no zero-point, thermal or entropy terms and no spin–orbit coupling. They hold for this slab and coverage, and the slab's size wasn't varied for this case."], "reacting_bonds": {"site_and_mechanism": "the radical bonds to the H atom", "bonds_to_form": ["N225–H223"], "bonds_to_break": ["C30–H223"]}, "outcome": "One saddle was found on the path.", "values": [{"quantity": "barrier", "definition": "The energy of the saddle less that of the path's start.", "eV": {"r²SCAN+rVV10": 0.25, "CCSD(T) on a cluster": 0.51, "HSE06-D3(BJ)": 0.32, "rev-vdW-DF2": 0.1, "RPBE": 0.3, "ωB97M-V": 0.51}, "agreement": "The slab's 4 methods with dispersion span 0.41 eV, or 164% of r²SCAN+rVV10's value.", "zero_point_term_to_add_eV": {"r²SCAN+rVV10": -0.06}}, {"quantity": "saddle's energy from the gas", "definition": "The energy of the saddle less that of the reactants apart. It's negative where the saddle lies below the gas's level.", "eV": {"r²SCAN+rVV10": 0.03, "CCSD(T) on a cluster": 0.28, "HSE06-D3(BJ)": 0.1, "rev-vdW-DF2": -0.11, "RPBE": 0.29, "ωB97M-V": 0.27}, "agreement": "The slab's 4 methods with dispersion disagree on the sign, and span 0.38 eV.", "zero_point_term_to_add_eV": {"r²SCAN+rVV10": -0.02}}, {"quantity": "reverse barrier", "definition": "The energy of the saddle less that of the path's end.", "eV": {"r²SCAN+rVV10": 0.68, "CCSD(T) on a cluster": 0.83, "HSE06-D3(BJ)": 0.73, "rev-vdW-DF2": 0.62, "RPBE": 0.77, "ωB97M-V": 0.85}, "agreement": "The slab's 4 methods with dispersion span 0.23 eV, or 34% of r²SCAN+rVV10's value.", "zero_point_term_to_add_eV": {"r²SCAN+rVV10": -0.17}}, {"quantity": "largest rise", "definition": "Each method's own largest rise from one state to a later one, between the reactants and the products, among the states that it calculated. In r²SCAN+rVV10 it's from the path's end to the products apart.", "eV": {"r²SCAN+rVV10": 0.25, "CCSD(T) on a cluster": 0.51, "HSE06-D3(BJ)": 0.32, "rev-vdW-DF2": 0.24, "RPBE": 0.3, "ωB97M-V": 0.51}, "agreement": "The slab's 4 methods with dispersion span 0.27 eV, or 108% of r²SCAN+rVV10's value.", "zero_point_term_to_add_eV": {"r²SCAN+rVV10": -0.05}}, {"quantity": "adsorption energy", "definition": "The energy of the path's start less that of the reactants apart. It's negative where the gas binds, before it reacts. Only places near the reacting sites were searched.", "eV": {"r²SCAN+rVV10": -0.22, "CCSD(T) on a cluster": -0.23, "HSE06-D3(BJ)": -0.22, "rev-vdW-DF2": -0.21, "RPBE": 0.0, "ωB97M-V": -0.24}, "agreement": "The slab's 4 methods with dispersion agree on the sign, and span 0.03 eV, or 14% of r²SCAN+rVV10's value.", "zero_point_term_to_add_eV": {"r²SCAN+rVV10": 0.04}}, {"quantity": "reaction energy", "definition": "The energy of the products apart less that of the reactants apart. It's negative where the step releases energy. The surface after was relaxed from this path's end, and may not be in its lowest form.", "eV": {"r²SCAN+rVV10": -0.4, "CCSD(T) on a cluster": -0.29, "HSE06-D3(BJ)": -0.37, "rev-vdW-DF2": -0.5, "RPBE": -0.51, "ωB97M-V": -0.31}, "agreement": "The slab's 4 methods with dispersion agree on the sign, and span 0.19 eV, or 48% of r²SCAN+rVV10's value. RPBE, without dispersion, has the same sign as r²SCAN+rVV10.", "zero_point_term_to_add_eV": {"r²SCAN+rVV10": 0.11}}, {"quantity": "reaction energy before anything leaves", "definition": "The energy of the path's end less that of the reactants apart.", "eV": {"r²SCAN+rVV10": -0.65, "CCSD(T) on a cluster": -0.55, "HSE06-D3(BJ)": -0.63, "rev-vdW-DF2": -0.73, "RPBE": -0.48, "ωB97M-V": -0.58}, "agreement": "The slab's 4 methods with dispersion agree on the sign, and span 0.15 eV, or 23% of r²SCAN+rVV10's value. RPBE, without dispersion, has the same sign as r²SCAN+rVV10.", "zero_point_term_to_add_eV": {"r²SCAN+rVV10": 0.15}}, {"quantity": "desorption energy of what leaves", "definition": "The energy of the products apart less that of the path's end. It includes the surface's relaxation afterwards, and no barrier to it was searched for.", "eV": {"r²SCAN+rVV10": 0.25, "CCSD(T) on a cluster": 0.26, "HSE06-D3(BJ)": 0.26, "rev-vdW-DF2": 0.24, "RPBE": -0.03, "ωB97M-V": 0.27}, "agreement": "The slab's 4 methods with dispersion agree on the sign, and span 0.03 eV, or 12% of r²SCAN+rVV10's value.", "zero_point_term_to_add_eV": {"r²SCAN+rVV10": -0.05}}], "rate_constants": {"about": "log₁₀ of rates in s⁻¹ over one saddle at one site, by harmonic transition-state theory. Each takes its method's energies, and r²SCAN+rVV10's quantum vibrations of the atoms that the zero-point terms cover, with those under 50 cm⁻¹ raised to that. The spread is that of the methods with dispersion. It isn't the whole error, since tunnelling, other paths, anharmonic motion and the other atoms' entropy are left out. None is given where a barrier is too low for the theory, or from a molecule that the method binds by under 3kT. They haven't been checked against measurements, and aren't rates of growth or etching.", "tables": [{"of": "From the gas over the saddle. It's for a free site and an ideal gas at 1 Torr, and holds while adsorbed molecules mostly desorb again. None is given where they would mostly fill the site.", "rates": [{"celsius": 1100, "log10_per_second": {"r²SCAN+rVV10": 3.5, "CCSD(T) on a cluster": 2.6, "HSE06-D3(BJ)": 3.2, "rev-vdW-DF2": 4.0, "RPBE": 2.5, "ωB97M-V": 2.6}, "spread_in_decades": 1.4}, {"celsius": 1350, "log10_per_second": {"r²SCAN+rVV10": 3.6, "CCSD(T) on a cluster": 2.9, "HSE06-D3(BJ)": 3.4, "rev-vdW-DF2": 4.1, "RPBE": 2.8, "ωB97M-V": 2.9}, "spread_in_decades": 1.2}, {"celsius": 1600, "log10_per_second": {"r²SCAN+rVV10": 3.7, "CCSD(T) on a cluster": 3.1, "HSE06-D3(BJ)": 3.6, "rev-vdW-DF2": 4.1, "RPBE": 3.0, "ωB97M-V": 3.1}, "spread_in_decades": 1.0}]}]}, "notes": ["In the potential, 9 of the 9 paths that were found reached the product with no saddle."], "states": {"about": "All of these are r²SCAN+rVV10's, unless a key names another method. An atom's number is its place in the cell, and a bonded neighbour is any atom within about 1.3 times the sum of the covalent radii, which at a saddle can be a mere contact. Energies count from the surface before the step, with any arriving gas far away. An imaginary wavenumber is from DFT's curvature along a direction that the optimiser's model gave, so its size is a lower limit. Stiff vibrations are the harmonic ones above 1300 cm⁻¹, of the atoms around the reacting bonds alone. Bader's charges are left out where their basins were doubtful, and on a slab with covalent bonds between like atoms, where their signs can mislead. Löwdin's are on another scale, and are too positive by the electrons that their orbitals miss, as their mean shows. Atoms' moments are Hirshfeld's. A slab's gap and edges are those of the whole thin slab at its k-points, surface states and underside included, so they aren't the material's own. Those points omit Γ, so they can overstate even the slab's gap, and serve only to compare states. Where a molecule has no bound empty level, its LUMO is a state of its box. The dipole is the whole cell's, and is positive where its positive end is on top.", "in_order": [{"state": "the surface before the step", "is": "a minimum", "lengths_Å": {"C30–H223": 1.1}, "stiff_vibrations_per_cm": [2171, 2179, 3015], "bonded_neighbours_Å": {"C30": "H223 1.10, Si15 1.87, Si14 1.87, Si46 1.88", "H223": "C30 1.10"}, "loewdin_charges_e": {"C30": -0.95, "H223": 0.21, "mean of all atoms": 0.04}, "gap_eV": {"r²SCAN+rVV10": 3.36, "HSE06-D3(BJ)": 3.98}, "band_edges_from_the_vacuum_eV": {"r²SCAN+rVV10": {"highest_filled": -5.94, "lowest_empty": -2.58}, "HSE06-D3(BJ)": {"highest_filled": -6.33, "lowest_empty": -2.34}}, "dipole_e_Å": -2.38}, {"state": "the arriving gas", "is": "a molecule of NH₂", "stiff_vibrations_per_cm": [1534, 3362, 3455], "bonded_neighbours_Å": {"N225": "H227 1.03, H226 1.03"}, "loewdin_charges_e": {"N225": -0.52, "mean of all atoms": 0.04}, "moments_muB": {"molecule": 1.0, "N225": 0.9}, "homo_lumo_gap_eV": {"r²SCAN+rVV10": 3.94, "HSE06-D3(BJ)": 5.17}}, {"state": "the path's start", "is": "a minimum", "energy_eV": -0.22, "lengths_Å": {"N225–H223": 2.64, "C30–H223": 1.1}, "stiff_vibrations_per_cm": [1526, 2163, 2177, 3008, 3362, 3457], "bonded_neighbours_Å": {"C30": "H223 1.10, Si14 1.87, Si15 1.87, Si46 1.88", "H223": "C30 1.10", "N225": "H226 1.03, H227 1.03"}, "loewdin_charges_e": {"C30": -0.94, "H223": 0.21, "N225": -0.52, "mean of all atoms": 0.04}, "moments_muB": {"cell": 1.0, "N225": 0.88}, "gap_eV": {"r²SCAN+rVV10": 1.58, "HSE06-D3(BJ)": 2.39}, "dipole_e_Å": -2.1}, {"state": "the saddle", "is": "a saddle", "energy_eV": 0.03, "lengths_Å": {"N225–H223": 1.36, "C30–H223": 1.27}, "angles_deg": {"C30–H223–N225": 164}, "imaginary_wavenumber_per_cm": 1300, "stiff_vibrations_per_cm": [1320, 1534, 2159, 2179, 3380, 3476], "bonded_neighbours_Å": {"C30": "H223 1.27, Si14 1.86, Si15 1.87, Si46 1.87", "H223": "C30 1.27", "N225": "H227 1.02, H226 1.02"}, "loewdin_charges_e": {"C30": -0.89, "H223": 0.22, "N225": -0.61, "mean of all atoms": 0.04}, "moments_muB": {"cell": 1.0, "N225": 0.55, "C30": 0.24}, "gap_eV": {"r²SCAN+rVV10": 1.57, "HSE06-D3(BJ)": 2.32}, "dipole_e_Å": -2.34}, {"state": "the path's end", "is": "a minimum", "energy_eV": -0.65, "lengths_Å": {"N225–H223": 1.01, "C30–H223": 2.8}, "stiff_vibrations_per_cm": [1659, 1663, 2171, 2195, 3456, 3574, 3587], "bonded_neighbours_Å": {"C30": "Si14 1.85, Si46 1.85, Si15 1.85", "H223": "N225 1.01", "N225": "H226 1.01, H227 1.01, H223 1.01"}, "loewdin_charges_e": {"C30": -0.78, "H223": 0.31, "N225": -0.8, "mean of all atoms": 0.04}, "moments_muB": {"cell": 1.0, "C30": 0.6}, "gap_eV": {"r²SCAN+rVV10": 1.7, "HSE06-D3(BJ)": 2.4}, "dipole_e_Å": -2.21}, {"state": "the surface after the step", "is": "a minimum", "stiff_vibrations_per_cm": [2178, 2185], "bonded_neighbours_Å": {"C30": "Si14 1.85, Si15 1.85, Si46 1.85"}, "loewdin_charges_e": {"C30": -0.78, "mean of all atoms": 0.04}, "moments_muB": {"cell": 1.0, "C30": 0.61}, "gap_eV": {"r²SCAN+rVV10": 1.69, "HSE06-D3(BJ)": 2.38}, "band_edges_from_the_vacuum_eV": {"r²SCAN+rVV10": {"highest_filled": -5.94, "lowest_empty": -4.26}, "HSE06-D3(BJ)": {"highest_filled": -6.32, "lowest_empty": -3.94}}, "dipole_e_Å": -2.4}, {"state": "the leaving gas", "is": "a molecule of NH₃", "lengths_Å": {"N225–H223": 1.01}, "stiff_vibrations_per_cm": [1669, 1671, 3472, 3592, 3594], "bonded_neighbours_Å": {"H223": "N225 1.01", "N225": "H227 1.01, H226 1.01, H223 1.01"}, "loewdin_charges_e": {"H223": 0.33, "N225": -0.82, "mean of all atoms": 0.04}, "homo_lumo_gap_eV": {"r²SCAN+rVV10": 6.23, "HSE06-D3(BJ)": 6.76}}]}, "structures": {"about": "Positions in Å of the reacting groups and the atoms that hold them, with the vacuum along +z. The slab is periodic in its plane, so two bonded atoms may be printed a cell apart. The minima and saddles are r²SCAN+rVV10's.", "the path's start": "Si14 3.08 8.77 12.75; Si15 6.15 8.77 12.75; C30 4.61 9.64 12.12; Si46 4.61 9.74 10.24; H223 4.63 10.65 12.54; N225 6.11 11.71 14.45; H226 5.86 11.27 15.34; H227 5.86 12.70 14.58", "the saddle": "Si14 3.08 8.77 12.75; Si15 6.16 8.75 12.75; C30 4.62 9.60 12.12; Si46 4.62 9.76 10.25; H223 4.76 10.67 12.78; N225 4.83 11.60 13.78; H226 4.33 11.11 14.53; H227 4.16 12.30 13.45", "the path's end": "Si14 3.06 8.78 12.76; Si15 6.17 8.79 12.77; C30 4.61 9.50 12.06; Si46 4.61 9.75 10.23; H223 4.99 11.65 13.82; N225 5.90 11.69 14.27; H226 5.77 11.38 15.22; H227 6.15 12.67 14.30"}, "run_times": ["relaxations with the learned potential PET-MAD and D3(BJ) (224 atoms): 48 s on 8 vCPUs (AMD EPYC).", "search for the step's paths with the learned potential PET-MAD and D3(BJ) (227 atoms): 2,346 s on 16 vCPUs (AMD EPYC).", "r²SCAN+rVV10 relaxation in our DFT code, with the learned potential PET-MAD choosing the steps, 2 runs (223 to 224 atoms): 59 to 370 s each on 16 vCPUs (AMD EPYC, Intel Xeon).", "r²SCAN+rVV10 single point in our DFT code, with a search for lower electronic states, 5 runs (223 to 227 atoms): 127 to 638 s each on 16 vCPUs (AMD EPYC, Intel Xeon).", "r²SCAN+rVV10 relaxation of a molecule in our DFT code, with the learned potential PET-MAD choosing the steps, 2 runs (3 to 4 atoms): 28 to 79 s each on 8 vCPUs (AMD EPYC, Intel Xeon).", "r²SCAN+rVV10 single point of a molecule in our DFT code, with a search for lower electronic states, 2 runs (3 to 4 atoms): 27 to 37 s each on 8 vCPUs (AMD EPYC, Intel Xeon).", "r²SCAN+rVV10 search for saddles and their ends in our DFT code, with the learned potential PET-MAD choosing the steps (227 atoms): 3,353 s on 16 vCPUs (AMD EPYC).", "rev-vdW-DF2 single point of a molecule in our DFT code, with a search for lower electronic states, 2 runs (3 to 4 atoms): 15 to 34 s each on 8 vCPUs (AMD EPYC, Intel Xeon).", "RPBE single point of a molecule in our DFT code, with a search for lower electronic states, 2 runs (3 to 4 atoms): 23 to 31 s each on 8 vCPUs (Intel Xeon).", "HSE06-D3(BJ) single point of a molecule in our DFT code, with a search for lower electronic states, 2 runs (3 to 4 atoms): 12 to 20 s each on 8 vCPUs (AMD EPYC, Intel Xeon).", "ωB97M-V single point of a molecule in our DFT code, with a search for lower electronic states, 2 runs (3 to 4 atoms): 38 to 83 s each on 8 vCPUs (AMD EPYC, Intel Xeon).", "rev-vdW-DF2 single point in our DFT code, with a search for lower electronic states (224 atoms): 98 s on 16 vCPUs (AMD EPYC).", "RPBE single point in our DFT code, with a search for lower electronic states (224 atoms): 62 s on 16 vCPUs (AMD EPYC).", "HSE06-D3(BJ) single point in our DFT code, with a search for lower electronic states (224 atoms): 30 s on one H200.", "ωB97M-V single point in our DFT code, with a search for lower electronic states (224 atoms): 82 s on one H200.", "rev-vdW-DF2 single points on 4 structures in our DFT code, with a search for lower electronic states (227 atoms): 819 s on 16 vCPUs (AMD EPYC).", "RPBE single points on 4 structures in our DFT code, with a search for lower electronic states (227 atoms): 613 s on 16 vCPUs (AMD EPYC).", "HSE06-D3(BJ) single points on 4 structures in our DFT code, with a search for lower electronic states (227 atoms): 93 s on one H200.", "ωB97M-V single points on 4 structures in our DFT code, with a search for lower electronic states (227 atoms): 370 s on one H200.", "r²SCAN+rVV10 force constants by finite differences in our DFT code, 5 runs (223 to 227 atoms): 519 to 2,462 s each on 16 vCPUs (AMD EPYC).", "r²SCAN+rVV10 force constants by finite differences in our DFT code, 2 runs (3 to 4 atoms): 81 to 87 s each on 8 vCPUs (AMD EPYC, Intel Xeon).", "single points of a molecule or a capped cluster in HSE06-D3(BJ), ωB97M-V, r²SCAN+rVV10, in a triple-zeta basis, in our DFT code, 7 runs (3 to 17 atoms): 6 to 36 s each on 8 vCPUs (AMD EPYC).", "CCSD(T) of a molecule or a capped cluster in a triple-zeta basis, with MP2 in a quadruple-zeta one, in our DFT code, 7 runs (3 to 17 atoms): 6 to 329 s each on 8 vCPUs (AMD EPYC)."]}